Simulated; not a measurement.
{"property": "hyperfine couplings of a paramagnetic defect, as ESR and ENDOR would see them", "host": "β-Si₃N₄", "formula": "Si3N4", "defect": "O on a site of N next to P on a site of Si", "symbol": "O_N–P_Si", "charge": -1, "spin_S": "1/2", "lies_on": "site 1 of N's 2 kinds (3 Si at a mean 1.73 Å in the crystal)", "method": "Every coupling is calculated by DFT, and not measured, in the plane-wave PAW program VASP 6.6.1 (a patched build), with the tensors as in Szász, Hornos, Marsman and Gali (Phys. Rev. B 88, 075202). Each is under its method's name: the screened hybrid HSE06; DD-PBE0, an unscreened hybrid with a share of 1/ε∞ = 0.248 of exact exchange (with ε∞ from r²SCAN in our DFT code); the meta-GGA r²SCAN; or the GGA PBEsol. With less exact exchange a trapped carrier tends to spread further. The cell has 168 sites, on r²SCAN's lattice from our DFT code, with the Γ point alone, a cutoff of 400 eV and the PAW files N, O, P_GW and Si_GW. The starting structure and the spin came from an earlier search over sites, shapes and spins, in r²SCAN and HSE06 in our DFT code. HSE06 relaxed it at that spin, aiming at forces under 0.05 eV/Å. Each method was then made self-consistent at that one structure and spin, from HSE06's orbitals. The contact term includes VASP's perturbative term for the core's polarisation at N and O, which VASP finds with a GGA's potential in every method. It leaves out the frozen core's polarisation at P and Si. The calculation is scalar-relativistic, with no spin–orbit coupling, and so has no g shift and no orbital term. It has no vibrations either. Nuclear spins, moments and abundances are from EasySpin's table, after Stone (IAEA INDC(NDS)-0658 and 0650).", "lab_check": "For nuclei other than transition-metal guests' own, the method passed its check against 73 measured couplings of 45 centres: HSE06's median error in a coupling's size was 7%, with 65 within 30%. DD-PBE0's was 7%, r²SCAN's 10% and PBEsol's 19%. HSE06's median error in 16 measured quadrupole couplings' sizes was 8%, and 58 of 71 centres had the point group of their source's model. Signs weren't checked, and many of the measured values were read from abstracts or from others' tables. Another 8 measured centres have no finished calculation.", "known_error": "In tests in HSE06 on a few centres, the largest coupling of the atom with the most spin changed by up to 7% in a cell twice as large (5 centres, in SiC, AlN, Si₃N₄ and HfO₂), by up to 3% with a higher cutoff and finer grids (9 centres), and by under 1% when relaxed further (10). In the first two of those tests, weaker couplings changed by up to 11% and 6%. All of those were at the Γ point. For five more centres in smaller cells of InGaZnO₄, In₂O₃ and ZnO, three of them at a mean-value point, the higher cutoff and finer grids changed none by over 4%. In narrower gaps the spin reaches further, and the errors are larger: for Se⁺ in Si, in PBEsol, 512 sites on a mesh changed the nearest Si's coupling by about 20%, and a weaker one by over a factor of two. Each PAW file was tested on a few small radicals or free ions, against all-electron X2C in PySCF in the same functional, with the coupling's operator by our own code. Each isotope below has VASP's error in a for the worst test with s-like spin, and for the worst with pure p or d spin, whose a comes from polarisation alone, where there was such a test. Those errors are percentages of the all-electron HSE06 value, and a positive one lies on the side away from zero. With p or d spin, much of r²SCAN's and PBEsol's difference from HSE06 in a is this error in the core's treatment, so b and the atoms' spins compare the functionals more fairly. The field gradients weren't tested in that way. Quadrupole couplings of B, Zn, Ga, Ge and In may be somewhat off. Searching 61 defects again, with three times the random moves, found a lower state at 7 of their 183 stable charges (4%).", "definitions": "Couplings are for H = S·A·I, with the state's whole spin S, and include the sign of the isotope's magnetic moment. The isotropic part a is the contact term. The axial part b is half of the dipolar principal value of largest size, so an axial tensor has a + 2b along its axis and a − b across it. At g = 2, 28.0 MHz splits a line by 1 mT. Vzz is the electric field gradient's principal value of largest size, and η is |Vxx − Vyy|/|Vzz|. In the methods other than HSE06, b and Vzz are from the principal values whose axes lie nearest to HSE06's. An atom's spin is the net spin, in electrons, of all the space that is nearer to it than to any other atom, so a vacancy's is shared among its neighbours. The parts by angular momentum are those within its PAW sphere, which misses much of a diffuse orbital and can take in some of a neighbour's. Places are in Å from the defect's middle. They and the axes are in the Cartesian frame of the primitive cell below. A small v is a vacancy.", "notes": ["In the search this charge was never the lowest, at any Fermi level in the gap, so it would be seen only out of equilibrium, as after light or irradiation."], "structure_in_HSE06": {"in_words": "One P lies between the sites, with 2 N at 1.74 to 1.76 Å. One O lies on a 3-fold site of N, with 2 Si at 1.63 Å. A 4-fold site of Si is empty, 1.67 Å from the P and 1.95 Å from the O. Those two atoms are 3.57 Å apart.", "atoms_as_element_x_y_z_spin": ["P 1.47 0.92 -0.22 0.58", "O -1.63 -0.84 0.11 0.00", "Si -2.83 0.27 0.11 0.00", "Si -1.65 -2.47 0.12 0.00", "N -0.05 1.71 0.08 0.05", "N 1.14 -0.40 -1.34 0.05", "N 1.06 -0.62 1.65 0.10"]}, "spin_on_all_atoms_by_element": {"HSE06": {"N": 0.32, "O": 0.0, "P": 0.58, "Si": 0.11}, "DD-PBE0": {"N": 0.32, "O": 0.0, "P": 0.58, "Si": 0.11}, "r²SCAN": {"N": 0.32, "O": 0.0, "P": 0.57, "Si": 0.11}, "PBEsol": {"N": 0.34, "O": 0.0, "P": 0.53, "Si": 0.13}}, "isotopes": {"³¹P": {"I": "1/2", "γ/2π_MHz/T": 17.251, "natural_abundance_percent": 100.0, "tests_on_radicals": {"with s-like spin": {"all_electron_a_in_HSE06_MHz": 1159, "VASP's_error_percent": {"HSE06": 2, "r²SCAN": -4, "PBEsol": 3}}, "with pure p spin": {"all_electron_a_in_HSE06_MHz": 131, "VASP's_error_percent": {"HSE06": 14, "r²SCAN": -21, "PBEsol": 31}}, "VASP's_error_in_b_in_HSE06_percent": -1}}, "¹⁷O": {"I": "5/2", "γ/2π_MHz/T": -5.774, "Q_barn": -0.0256, "natural_abundance_percent": 0.038, "tests_on_radicals": {"with s-like spin": {"all_electron_a_in_HSE06_MHz": -275, "VASP's_error_percent": {"HSE06": 3, "r²SCAN": 15, "PBEsol": 6}}, "with pure p spin": {"all_electron_a_in_HSE06_MHz": -58.8, "VASP's_error_percent": {"HSE06": 5, "r²SCAN": 69, "PBEsol": 19}}, "VASP's_error_in_b_in_HSE06_percent": 2}}, "¹⁴N": {"I": "1", "γ/2π_MHz/T": 3.078, "Q_barn": 0.02044, "natural_abundance_percent": 99.632, "tests_on_radicals": {"with s-like spin": {"all_electron_a_in_HSE06_MHz": 127, "VASP's_error_percent": {"HSE06": 2, "r²SCAN": 13, "PBEsol": 5}}, "with pure p spin": {"all_electron_a_in_HSE06_MHz": 26.2, "VASP's_error_percent": {"HSE06": 6, "r²SCAN": 67, "PBEsol": 22}}, "VASP's_error_in_b_in_HSE06_percent": 3}}, "²⁹Si": {"I": "1/2", "γ/2π_MHz/T": -8.465, "natural_abundance_percent": 4.6832, "tests_on_radicals": {"with s-like spin": {"all_electron_a_in_HSE06_MHz": -416, "VASP's_error_percent": {"HSE06": 1, "r²SCAN": -5, "PBEsol": 2}}, "with pure p spin": {"all_electron_a_in_HSE06_MHz": -145, "VASP's_error_percent": {"HSE06": 3, "r²SCAN": -15, "PBEsol": 8}}, "VASP's_error_in_b_in_HSE06_percent": -1}}}, "about_the_shells": "No symmetry was imposed on the runs. The approximate point group has those of the crystal's operations that keep the nearby atoms within 0.07 Å (0.2 Å in a flexible network, if its bonds match), and the main spins and their couplings within 15%, in HSE06 or on a mesh if one was run. Spins and tensors are averaged over it, since the supercell and its k-point often have less symmetry than the defect. Where they split like nuclei by more than that, the group found is too low. A shell is the nuclei of one element that lie about as far from the defect's middle and whose principal values match within about 5% of the largest, by symmetry or by chance. Its values are their mean, and its place, neighbours and axis are those of one of them. Only the defect's own atoms, those with the most spin and the most strongly coupled are given, and none that lies nearly as close to the defect's image in the next cell. The values are for one frozen structure, whose spin can be gathered on fewer atoms than ESR finds. A real centre that hops or tunnels between like distortions shows their average, and one on another of the host's sites may differ.", "approximate_point_group": "C1", "shells": [{"nucleus": "³¹P", "count": 1, "role": "the defect's own and the one with the most spin in HSE06", "place_Å": "1.47 0.92 -0.22", "neighbours": "2 N at 1.74 to 1.76 Å", "spin_on_each_atom": {"HSE06": 0.576, "DD-PBE0": 0.577, "r²SCAN": 0.566, "PBEsol": 0.528}, "spin_in_its_sphere_in_HSE06": {"s": 0.022, "p": 0.355, "d": 0.012}, "isotropic_a_MHz": {"HSE06": 327, "DD-PBE0": 322, "r²SCAN": 441, "PBEsol": 239}, "axial_b_MHz": {"HSE06": 263, "DD-PBE0": 263, "r²SCAN": 258, "PBEsol": 237}, "principal_values_in_HSE06_MHz": [852, 77.8, 50.3], "axis_of_b_in_HSE06": "0.00 -0.55 0.83"}, {"nucleus": "¹⁷O", "count": 1, "role": "the defect's own", "place_Å": "-1.63 -0.84 0.11", "from_the_nearest_atom_with_the_most_spin_Å": 3.57, "neighbours": "2 Si at 1.63 Å", "spin_on_each_atom": {"HSE06": 0.001, "DD-PBE0": 0.001, "r²SCAN": 0.001, "PBEsol": 0.001}, "isotropic_a_MHz": {"HSE06": -0.73, "DD-PBE0": -0.73, "r²SCAN": -0.72, "PBEsol": -0.92}, "core's_part_of_a_in_HSE06_MHz": 0.02, "axial_b_MHz": {"HSE06": -0.2, "DD-PBE0": -0.2, "r²SCAN": -0.2, "PBEsol": -0.2}, "principal_values_in_HSE06_MHz": [-1.13, -0.55, -0.51], "axis_of_b_in_HSE06": "0.86 0.51 -0.10", "quadrupole_coupling_eQVzz/h_MHz": {"HSE06": -5.71, "DD-PBE0": -5.71, "r²SCAN": -5.54, "PBEsol": -5.38}, "η_in_HSE06": 0.12}, {"nucleus": "¹⁴N", "count": 1, "place_Å": "1.06 -0.62 1.65", "from_the_nearest_atom_with_the_most_spin_Å": 2.45, "neighbours": "2 Si at 1.64 to 1.65 Å", "spin_on_each_atom": {"HSE06": 0.103, "DD-PBE0": 0.103, "r²SCAN": 0.105, "PBEsol": 0.102}, "spin_in_its_sphere_in_HSE06": {"s": 0.012, "p": 0.059}, "isotropic_a_MHz": {"HSE06": 35.4, "DD-PBE0": 35.4, "r²SCAN": 38.0, "PBEsol": 30.7}, "core's_part_of_a_in_HSE06_MHz": -3.85, "axial_b_MHz": {"HSE06": 4.54, "DD-PBE0": 4.54, "r²SCAN": 4.76, "PBEsol": 4.33}, "principal_values_in_HSE06_MHz": [44.5, 30.9, 30.9], "axis_of_b_in_HSE06": "0.19 0.77 -0.61", "quadrupole_coupling_eQVzz/h_MHz": {"HSE06": -1.35, "DD-PBE0": -1.34, "r²SCAN": -1.32, "PBEsol": -1.3}, "η_in_HSE06": 0.52}, {"nucleus": "²⁹Si", "count": 1, "place_Å": "0.19 -0.04 -2.74", "from_the_nearest_atom_with_the_most_spin_Å": 2.99, "neighbours": "4 N at 1.73 to 1.76 Å", "spin_on_each_atom": {"HSE06": 0.008, "DD-PBE0": 0.008, "r²SCAN": 0.008, "PBEsol": 0.009}, "spin_in_its_sphere_in_HSE06": {"s": 0.004, "p": 0.003, "d": 0.001}, "isotropic_a_MHz": {"HSE06": -35.3, "DD-PBE0": -35.2, "r²SCAN": -36.7, "PBEsol": -40.1}, "axial_b_MHz": {"HSE06": -1.66, "DD-PBE0": -1.66, "r²SCAN": -1.65, "PBEsol": -1.68}, "principal_values_in_HSE06_MHz": [-38.6, -33.8, -33.4], "axis_of_b_in_HSE06": "0.79 0.23 0.57"}, {"nucleus": "²⁹Si", "count": 1, "place_Å": "-0.06 2.59 1.56", "from_the_nearest_atom_with_the_most_spin_Å": 2.88, "neighbours": "4 N at 1.73 to 1.75 Å", "spin_on_each_atom": {"HSE06": 0.016, "DD-PBE0": 0.016, "r²SCAN": 0.017, "PBEsol": 0.019}, "spin_in_its_sphere_in_HSE06": {"s": 0.003, "p": 0.005, "d": 0.003}, "isotropic_a_MHz": {"HSE06": -29.2, "DD-PBE0": -29.1, "r²SCAN": -32.7, "PBEsol": -35.1}, "axial_b_MHz": {"HSE06": -2.09, "DD-PBE0": -2.09, "r²SCAN": -2.29, "PBEsol": -2.25}, "principal_values_in_HSE06_MHz": [-33.3, -27.4, -26.8], "axis_of_b_in_HSE06": "0.42 0.74 0.53"}, {"nucleus": "²⁹Si", "count": 1, "place_Å": "-0.06 2.65 -1.37", "from_the_nearest_atom_with_the_most_spin_Å": 2.58, "neighbours": "4 N at 1.72 to 1.74 Å", "spin_on_each_atom": {"HSE06": 0.043, "DD-PBE0": 0.043, "r²SCAN": 0.043, "PBEsol": 0.047}, "spin_in_its_sphere_in_HSE06": {"s": 0.001, "p": 0.004, "d": 0.012}, "isotropic_a_MHz": {"HSE06": -10.0, "DD-PBE0": -10.1, "r²SCAN": -8.36, "PBEsol": -13.5}, "axial_b_MHz": {"HSE06": -2.13, "DD-PBE0": -2.12, "r²SCAN": -2.27, "PBEsol": -2.56}, "principal_values_in_HSE06_MHz": [-14.3, -8.34, -7.46], "axis_of_b_in_HSE06": "0.77 -0.38 -0.52"}, {"nucleus": "¹⁴N", "count": 1, "place_Å": "1.31 3.72 -1.36", "from_the_nearest_atom_with_the_most_spin_Å": 3.03, "neighbours": "3 Si at 1.72 to 1.74 Å", "spin_on_each_atom": {"HSE06": 0.043, "DD-PBE0": 0.043, "r²SCAN": 0.044, "PBEsol": 0.044}, "spin_in_its_sphere_in_HSE06": {"s": 0.002, "p": 0.02}, "isotropic_a_MHz": {"HSE06": 4.74, "DD-PBE0": 4.74, "r²SCAN": 5.94, "PBEsol": 4.02}, "core's_part_of_a_in_HSE06_MHz": -1.58, "axial_b_MHz": {"HSE06": 1.77, "DD-PBE0": 1.78, "r²SCAN": 1.94, "PBEsol": 1.77}, "principal_values_in_HSE06_MHz": [8.29, 3.01, 2.93], "axis_of_b_in_HSE06": "-0.30 0.95 -0.08", "quadrupole_coupling_eQVzz/h_MHz": {"HSE06": -2.45, "DD-PBE0": -2.46, "r²SCAN": -2.42, "PBEsol": -2.26}, "η_in_HSE06": 0.15}, {"nucleus": "¹⁴N", "count": 1, "place_Å": "1.14 -0.40 -1.34", "from_the_nearest_atom_with_the_most_spin_Å": 1.76, "neighbours": "2 Si at 1.73 to 1.74 Å and 1 P at 1.76 Å", "spin_on_each_atom": {"HSE06": 0.054, "DD-PBE0": 0.054, "r²SCAN": 0.055, "PBEsol": 0.056}, "spin_in_its_sphere_in_HSE06": {"s": 0.001, "p": 0.023}, "isotropic_a_MHz": {"HSE06": 0.82, "DD-PBE0": 0.8, "r²SCAN": 3.28, "PBEsol": -0.49}, "core's_part_of_a_in_HSE06_MHz": -2.04, "axial_b_MHz": {"HSE06": 2.48, "DD-PBE0": 2.48, "r²SCAN": 2.63, "PBEsol": 2.36}, "principal_values_in_HSE06_MHz": [5.77, -1.89, -1.43], "axis_of_b_in_HSE06": "0.39 0.82 -0.43", "quadrupole_coupling_eQVzz/h_MHz": {"HSE06": -2.87, "DD-PBE0": -2.87, "r²SCAN": -2.82, "PBEsol": -2.63}, "η_in_HSE06": 0.52}], "agreement_between_methods": {"about": "Each is against HSE06. The overlap is 1 − Σ|s − s′|/Σ(|s| + |s′|) over all atoms, and is 1 where their spins are the same. The counts and the mean are over the shells above that have a principal value of 5 MHz or more in HSE06, and the mean is of the changes' sizes, in the principal value whose axis lies nearest to that of HSE06's largest. DD-PBE0 has nearly HSE06's share of exact exchange in this host, so their agreement is little test.", "DD-PBE0": {"overlap_of_the_atoms'_spins": 1.0, "shells_with_the_same_sign_of_a": "7 of 7", "same_strongest_shell": true, "mean_change_in_the_largest_principal_value_percent": 0}, "r²SCAN": {"overlap_of_the_atoms'_spins": 0.99, "shells_with_the_same_sign_of_a": "7 of 7", "same_strongest_shell": true, "mean_change_in_the_largest_principal_value_percent": 16}, "PBEsol": {"overlap_of_the_atoms'_spins": 0.95, "shells_with_the_same_sign_of_a": "6 of 7", "same_strongest_shell": true, "mean_change_in_the_largest_principal_value_percent": 18}}, "host_crystal": {"space_group": "P6_3/m", "primitive_cell_Å": ["0.0000 0.0000 -2.9061", "3.8027 -6.5865 0.0000", "-7.6055 0.0000 0.0000"], "supercell_matrix": [[0, 2, 1], [0, 1, -1], [-4, -1, 0]], "nearest_image_Å": 13.2}, "run_times": ["a rough start in PBEsol or PBEsol+U, an HSE06 relaxation, and the couplings in HSE06 and then in the three other methods, in VASP (168 atoms): 4,539 s on 16 vCPUs (AMD EPYC)."]}